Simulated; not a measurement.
{"molecule": "TiFCl3", "what": "How trichlorofluorotitanium ionises, takes up an electron and breaks into ions, in the gas", "formula": "Cl3FTi", "about": "Each species is calculated as one molecule in vacuum, in its lowest form found. Molecules are chosen to fill series, and some have never been made.", "series": ["The ions of MFCl3, in the gas", "The ions of TiCl3X, in the gas", "The ions of TiF₄₋ₙClₙ, in the gas", "The ions of TiFClₙ, in the gas", "Ions by the loss of F from MFCl3, in the gas", "Ions by the loss of X from TiCl3X, in the gas", "Ions by the loss of F from TiF₄₋ₙClₙ, in the gas", "Ions by the loss of F from TiFClₙ, in the gas", "Ions by the loss of Cl from MFCl3, in the gas", "Ions by the loss of Cl from TiCl3X, in the gas", "Ions by the loss of Cl from TiF₄₋ₙClₙ, in the gas", "Ions by the loss of Cl from TiFClₙ, in the gas"], "method": {"program": "PySCF 2.15.1, with density fitting. Our own code converges most of its orbitals, by direct minimisation, moves the atoms, and does some of its sums in a faster order.", "structures": "Relaxed in ωB97X-D3(BJ) and def2-TZVP (def2-SVP on C and H past 12 atoms), with core potentials beyond Kr, and with diffuse s and p functions for an anion. Differences of its forces gave the harmonic vibrations. Hirshfeld's charges and spins rest on spherical, spin-restricted Hartree–Fock atoms in their ground configurations, with fractional fillings.", "search": "A neutral's shapes, conformers and spins were searched with the learned potential OrbMol-v2, and then with DFT. Each ion was relaxed in its likely spins, first in def2-SVP, from the neutral's structure, from forms that the potential proposed and, with up to 8 atoms, from stretched and bent ones. It's the lowest form that any start reached, even if its bonds changed. Other isomers weren't searched for, and may lie lower.", "energies": "Differences of single points on those structures, with all electrons and scalar relativity (X2C), in x2c-TZVPPall with diffuse s, p and d functions (on H, x2c-TZVPall with a diffuse s). Each electronic state is the lowest found in ωB97X-D3(BJ), and the other methods start from it. Open shells are unrestricted, and so is a singlet where that was found to lower it. The main method is ωB97M-V, whose VV10 term is added after convergence, and B2GP-PLYP is a double hybrid. Each species has the spin that is lowest in ωB97M-V, unless all three other functionals put another lower. PBE0, and r²SCAN more so, tend to spread a hole or an extra electron too widely, which makes such ions too stable. An anion counts only if it holds its electron, in ωB97M-V and at its own structure, since the energy of one that doesn't depends on the basis.", "CCSD(T)": "On BHandHLYP's determinant of the same state, in x2c-QZVPPall with diffuse s to f functions (on H, x2c-TZVPPall with diffuse s and p). The empty orbitals are cut to the natural ones with fillings over about 10⁻⁴, and MP2 adds the rest. The valence is correlated, with the outer core of groups 1 to 12 and the filled d shell of groups 13 and 14. It isn't extrapolated to a complete basis.", "shared_terms": "Every method's value includes the same spin–orbit shift, from two-component X2C with Boettger's screening, in a split-valence basis, with 30% exact and 70% non-collinear Slater exchange, whose spin part is scaled where a transition metal's spin would otherwise change. In tests that scaling itself lowered a state by up to 0.14 eV (2% of an ionisation energy), and which states had it isn't recorded. The shift can also miss much of a degenerate level's lowering, which matters most in small radicals of heavy metals. Adiabatic values and thresholds are for 0 K, with the same unscaled zero-point energies. Vertical ones have none. An affinity is positive where the anion lies below the neutral.", "neutrals_whose_search_was_refined_in_PBE0-D3(BJ)_in_dft": ["TiFCl3", "TiCl3", "TiFCl2"]}, "checks_against_measurements": ["On 24 measured vertical ionisation energies of transition metals' compounds (d⁰ and d¹⁰ halides and oxides, metallocenes and two carbonyls), ωB97M-V is off by a mean of 0.22 eV (2.3%), which passes the limit of 5% that was set beforehand, as do its trends. Its mean signed error is -0.7%, and its largest is 0.64 eV. Its differences between related molecules are 32% off, and 27 of the 30 that are clearly not zero have the right sign. The other methods' mean errors are PBE0-D3(BJ) 3.5% on 24, r²SCAN-D4 4.2% on 24, B2GP-PLYP-D3(BJ) 4.2% on 24, CCSD(T) 1.6% on 16.", "On 23 measured adiabatic ionisation energies of transition metals' compounds (small oxides, carbonyls, Cp compounds and three monofluorides), ωB97M-V is off by a mean of 0.22 eV (2.9%), which passes the limit of 5% that was set beforehand, as do its trends. It had no case like this one, so this counts as unchecked.", "On 36 measured adiabatic electron affinities of transition metals' compounds (mostly oxides and carbonyls, with only two halides), ωB97M-V is off by a mean of 0.20 eV (9.8%), which passes the limit of 12% that was set beforehand, as do its trends. It had no case like this one, so this counts as unchecked.", "On 14 measured vertical detachment energies (two thirds of them of metal halides' closed-shell anions), ωB97M-V is off by a mean of 0.13 eV (2.7%), but that is too few to judge. It gave no value for 1 more. Its mean signed error is -2.0%, and its largest is 0.22 eV. Its differences between related molecules are 17% off, and 5 of the 5 that are clearly not zero have the right sign. The other methods' mean errors are PBE0-D3(BJ) 11.1% on 14, r²SCAN-D4 15.0% on 14, B2GP-PLYP-D3(BJ) 5.4% on 14, CCSD(T) 1.2% on 14.", "On 16 measured thresholds of dissociative ionisation (of halomethanes, three hydrides and three carbonyls), ωB97M-V is off by a mean of 0.25 eV (2.1%), which passes the limit of 3% that was set beforehand, as do its trends. It had no case like this one, so this counts as unchecked.", "Vertical affinities and the other thresholds have no check of their own."], "check_of_the_search": "120 of these molecules, of up to 25 atoms, were drawn at random and calculated again from other starts, with twice the search. Of 63 main-group ones, 59 kept their ionisation energies and adiabatic affinity within 0.05 eV (about 0.5% of an ionisation energy), and in 1 a value changed by over 0.2 eV or only one search found the ion. Of 57 with a transition metal, 54 kept their ionisation energies and adiabatic affinity within 0.05 eV (about 0.5% of an ionisation energy), and in none a value changed by over 0.2 eV or only one search found the ion.", "check_in_a_second_code": "Psi4 1.11 repeated ωB97M-V's single points for 56 small molecules drawn at random, from its own first guess and with no search for the electronic state. Of 99 adiabatic ionisation energies and affinities, 88 agree within 0.02 eV (about 0.2% of an ionisation energy, or 1% of an affinity), and 9 differ by over 0.1 eV. In 8 of those Psi4's total energies are the higher, as they would be if it stopped in a higher state. The median difference is 0.3 meV. ", "doubts": ["Some of these results are doubtful; see the notes after them."], "ionisation": {"vertical_ionisation_energy": {"eV": {"ωB97M-V": 11.95, "PBE0-D3(BJ)": 11.6, "r²SCAN-D4": 11.38, "B2GP-PLYP-D3(BJ)": 11.83, "CCSD(T)": 11.95}, "agreement": "They agree on its sign, and span 0.57 eV (5% of ωB97M-V's).", "of_which_eV": {"spin–orbit": -0.01}}, "adiabatic_ionisation_energy": {"eV": {"ωB97M-V": 11.45, "PBE0-D3(BJ)": 11.29, "r²SCAN-D4": 11.25, "B2GP-PLYP-D3(BJ)": 11.44, "CCSD(T)": 11.55}, "agreement": "They agree on its sign, and span 0.30 eV (3% of ωB97M-V's).", "of_which_eV": {"zero-point": -0.01, "spin–orbit": 0.0}}, "the_ion's_relaxation_from_the_neutral's_structure_in_ωB97M-V_eV": -0.49, "the_orbital_that_is_emptied_in_ωB97M-V": {"percent_on": {"Cl 3p": 100}, "rms_radius_Å": 2.3, "without_that_electron_it_is_a": "doublet"}}, "attachment": {"vertical_electron_affinity": {"eV": {"ωB97M-V": 2.24, "PBE0-D3(BJ)": 2.05, "r²SCAN-D4": 1.63, "B2GP-PLYP-D3(BJ)": 1.9, "CCSD(T)": 2.0}, "agreement": "They agree on its sign, and span 0.61 eV (27% of ωB97M-V's).", "of_which_eV": {"spin–orbit": 0.0}}, "adiabatic_electron_affinity": {"eV": {"ωB97M-V": 2.91, "PBE0-D3(BJ)": 2.65, "r²SCAN-D4": 2.24, "B2GP-PLYP-D3(BJ)": 2.55, "CCSD(T)": 2.6}, "agreement": "They agree on its sign, and span 0.67 eV (23% of ωB97M-V's).", "of_which_eV": {"zero-point": 0.05, "spin–orbit": 0.0}}, "anion's_vertical_detachment_energy": {"eV": {"ωB97M-V": 3.45, "PBE0-D3(BJ)": 3.18, "r²SCAN-D4": 2.67, "B2GP-PLYP-D3(BJ)": 3.02, "CCSD(T)": 3.13}, "agreement": "They agree on its sign, and span 0.78 eV (23% of ωB97M-V's).", "of_which_eV": {"spin–orbit": 0.0}}, "the_ion's_relaxation_from_the_neutral's_structure_in_ωB97M-V_eV": -0.63, "the_extra_electron's_orbital_in_the_relaxed_anion_in_ωB97M-V": {"percent_on": {"Ti 3d": 72, "Cl 3p": 17, "beyond the free atoms' filled and partly filled shells": 9}, "rms_radius_Å": 1.3, "without_that_electron_it_is_a": "singlet"}}, "breaking": {"a_threshold_is": "The least energy that an electron has to bring, for two parts at rest in their lowest forms. An ion can appear later than that, since no barrier or rate of breaking is calculated, and attachment happens only at the molecule's resonances, which aren't calculated either. A negative threshold means that the step gives out energy. To break a bond into neutrals or an ion pair, an electron usually has to excite the molecule first, which can take several eV more than the energy given. Only the breaks that are listed were calculated, and another, such as one within a ligand or the loss of H2 or HX, may need less.", "breaks": [{"parts": [{"species": "TiCl3", "name": "titanium trichloride", "spins": {"TiCl3": "doublet", "TiCl3⁺": "singlet", "TiCl3⁻": "triplet"}, "in_ωB97M-V_eV": {"adiabatic ionisation energy": 9.18, "adiabatic electron affinity": 2.18}}, {"species": "F", "name": "fluorine atom", "spins": {"F": "doublet", "F⁺": "triplet", "F⁻": "singlet"}, "in_ωB97M-V_eV": {"adiabatic ionisation energy": 17.43, "adiabatic electron affinity": 3.34}}], "thresholds": [{"bond dissociation energy at 0 K": "TiFCl3 → TiCl3 + F", "eV": {"ωB97M-V": 5.26, "PBE0-D3(BJ)": 5.32, "r²SCAN-D4": 5.77, "B2GP-PLYP-D3(BJ)": 5.54, "CCSD(T)": 5.58}, "agreement": "They agree on its sign, and span 0.51 eV (10% of ωB97M-V's).", "of_which_eV": {"zero-point": -0.08, "spin–orbit": 0.0}}, {"dissociative ionisation": "e⁻ + TiFCl3 → TiCl3⁺ + F + 2 e⁻", "eV": {"ωB97M-V": 14.44, "PBE0-D3(BJ)": 14.3, "r²SCAN-D4": 14.44, "B2GP-PLYP-D3(BJ)": 14.3, "CCSD(T)": 14.44}, "agreement": "They agree on its sign, and span 0.14 eV (1% of ωB97M-V's).", "of_which_eV": {"zero-point": -0.06, "spin–orbit": 0.0}, "dissociation_energy_of_TiFCl3⁺_into_these_in_ωB97M-V_eV": 2.99}, {"dissociative ionisation": "e⁻ + TiFCl3 → TiCl3 + F⁺ + 2 e⁻", "eV": {"ωB97M-V": 22.69, "PBE0-D3(BJ)": 22.75, "r²SCAN-D4": 23.29, "B2GP-PLYP-D3(BJ)": 22.91, "CCSD(T)": 22.91}, "agreement": "They agree on its sign, and span 0.60 eV (3% of ωB97M-V's).", "of_which_eV": {"zero-point": -0.08, "spin–orbit": 0.0}, "dissociation_energy_of_TiFCl3⁺_into_these_in_ωB97M-V_eV": 11.24}, {"dissociative attachment": "e⁻ + TiFCl3 → TiCl3⁻ + F", "eV": {"ωB97M-V": 3.08, "PBE0-D3(BJ)": 3.29, "r²SCAN-D4": 3.93, "B2GP-PLYP-D3(BJ)": 3.54, "CCSD(T)": 3.63}, "agreement": "They agree on its sign, and span 0.85 eV (28% of ωB97M-V's).", "of_which_eV": {"zero-point": -0.11, "spin–orbit": 0.0}, "dissociation_energy_of_TiFCl3⁻_into_these_in_ωB97M-V_eV": 5.99}, {"dissociative attachment": "e⁻ + TiFCl3 → TiCl3 + F⁻", "eV": {"ωB97M-V": 1.93, "PBE0-D3(BJ)": 2.1, "r²SCAN-D4": 2.48, "B2GP-PLYP-D3(BJ)": 2.19, "CCSD(T)": 2.24}, "agreement": "They agree on its sign, and span 0.55 eV (28% of ωB97M-V's).", "of_which_eV": {"zero-point": -0.08, "spin–orbit": 0.0}, "dissociation_energy_of_TiFCl3⁻_into_these_in_ωB97M-V_eV": 4.84}, {"ion pair": "e⁻ + TiFCl3 → TiCl3⁺ + F⁻ + e⁻", "eV": {"ωB97M-V": 11.1, "PBE0-D3(BJ)": 11.08, "r²SCAN-D4": 11.15, "B2GP-PLYP-D3(BJ)": 10.95, "CCSD(T)": 11.1}, "agreement": "They agree on its sign, and span 0.20 eV (2% of ωB97M-V's).", "of_which_eV": {"zero-point": -0.06, "spin–orbit": 0.0}}]}, {"parts": [{"species": "TiFCl2", "name": "dichlorofluorotitanium", "spins": {"TiFCl2": "doublet", "TiFCl2⁺": "singlet", "TiFCl2⁻": "triplet"}, "in_ωB97M-V_eV": {"adiabatic ionisation energy": 9.3, "adiabatic electron affinity": 1.84}}, {"species": "Cl", "name": "chlorine atom", "spins": {"Cl": "doublet", "Cl⁺": "triplet", "Cl⁻": "singlet"}, "in_ωB97M-V_eV": {"adiabatic ionisation energy": 12.99, "adiabatic electron affinity": 3.59}}], "thresholds": [{"bond dissociation energy at 0 K": "TiFCl3 → TiFCl2 + Cl", "eV": {"ωB97M-V": 3.67, "PBE0-D3(BJ)": 3.83, "r²SCAN-D4": 4.21, "B2GP-PLYP-D3(BJ)": 3.98, "CCSD(T)": 3.96}, "agreement": "They agree on its sign, and span 0.54 eV (15% of ωB97M-V's).", "of_which_eV": {"zero-point": -0.06, "spin–orbit": -0.04}}, {"dissociative ionisation": "e⁻ + TiFCl3 → TiFCl2⁺ + Cl + 2 e⁻", "eV": {"ωB97M-V": 12.97, "PBE0-D3(BJ)": 12.95, "r²SCAN-D4": 13.01, "B2GP-PLYP-D3(BJ)": 12.97, "CCSD(T)": 13.03}, "agreement": "They agree on its sign, and span 0.08 eV (1% of ωB97M-V's).", "of_which_eV": {"zero-point": -0.04, "spin–orbit": -0.04}, "dissociation_energy_of_TiFCl3⁺_into_these_in_ωB97M-V_eV": 1.52}, {"dissociative ionisation": "e⁻ + TiFCl3 → TiFCl2 + Cl⁺ + 2 e⁻", "eV": {"ωB97M-V": 16.66, "PBE0-D3(BJ)": 16.81, "r²SCAN-D4": 17.24, "B2GP-PLYP-D3(BJ)": 16.87, "CCSD(T)": 16.87}, "agreement": "They agree on its sign, and span 0.58 eV (3% of ωB97M-V's).", "of_which_eV": {"zero-point": -0.06, "spin–orbit": -0.01}, "dissociation_energy_of_TiFCl3⁺_into_these_in_ωB97M-V_eV": 5.21}, {"dissociative attachment": "e⁻ + TiFCl3 → TiFCl2⁻ + Cl", "eV": {"ωB97M-V": 1.83, "PBE0-D3(BJ)": 2.08, "r²SCAN-D4": 2.64, "B2GP-PLYP-D3(BJ)": 2.26, "CCSD(T)": 2.28}, "agreement": "They agree on its sign, and span 0.81 eV (44% of ωB97M-V's).", "of_which_eV": {"zero-point": -0.09, "spin–orbit": -0.04}, "dissociation_energy_of_TiFCl3⁻_into_these_in_ωB97M-V_eV": 4.74}, {"dissociative attachment": "e⁻ + TiFCl3 → TiFCl2 + Cl⁻", "eV": {"ωB97M-V": 0.08, "PBE0-D3(BJ)": 0.31, "r²SCAN-D4": 0.64, "B2GP-PLYP-D3(BJ)": 0.47, "CCSD(T)": 0.44}, "agreement": "They agree on its sign, and span 0.56 eV (700% of ωB97M-V's).", "of_which_eV": {"zero-point": -0.06, "spin–orbit": 0.0}, "dissociation_energy_of_TiFCl3⁻_into_these_in_ωB97M-V_eV": 3.0}, {"ion pair": "e⁻ + TiFCl3 → TiFCl2⁺ + Cl⁻ + e⁻", "eV": {"ωB97M-V": 9.38, "PBE0-D3(BJ)": 9.43, "r²SCAN-D4": 9.44, "B2GP-PLYP-D3(BJ)": 9.46, "CCSD(T)": 9.5}, "agreement": "They agree on its sign, and span 0.12 eV (1% of ωB97M-V's).", "of_which_eV": {"zero-point": -0.04, "spin–orbit": 0.0}}]}], "notes": ["In ωB97M-V the lowest dissociative ionisation here is e⁻ + TiFCl3 → TiFCl2⁺ + Cl + 2 e⁻, at 12.97 eV. It's the lowest in the other methods too.", "In ωB97M-V the lowest dissociative attachment here is e⁻ + TiFCl3 → TiFCl2 + Cl⁻, at 0.08 eV. It's the lowest in the other methods too."]}, "structures": [{"species": "TiFCl3", "spin": "singlet", "in_ωB97X-D3(BJ)": {"parts": [{"part": "Ti", "count": 1, "Hirshfeld_charge_e": 0.52}, {"part": "F", "count": 1, "distances_Å": {"Ti–F": 1.732}, "Hirshfeld_charge_e": -0.19}, {"part": "Cl", "count": 3, "distances_Å": {"Ti–Cl": 2.162}, "Hirshfeld_charge_e": -0.11}], "angles_degrees": {"Cl–Ti–Cl": [110], "Cl–Ti–F": [109]}, "zero_point_energy_eV": 0.187, "harmonic_wavenumbers_cm⁻¹": "122 123 144 176 179 434 526 526 792", "atoms_Å": "Ti 0.000 0.000 0.000; F 1.261 -0.958 -0.703; Cl 0.676 2.045 0.187; Cl -0.489 -0.783 1.955; Cl -1.749 -0.074 -1.269"}}, {"species": "TiFCl3⁺", "spin": "doublet", "⟨S²⟩_in_ωB97M-V": 0.76, "starts_relaxed": {"by the learned potential": 22, "by DFT": 9}, "in_ωB97X-D3(BJ)": {"parts": [{"part": "Ti", "count": 1, "Hirshfeld_charge_e": 0.71, "Hirshfeld_spin": -0.02}, {"part": "F", "count": 1, "distances_Å": {"Ti–F": 1.7}, "Hirshfeld_charge_e": -0.12, "Hirshfeld_spin": 0.0}, {"part": "Cl", "count": 2, "distances_Å": {"Ti–Cl": 2.239}, "Hirshfeld_charge_e": 0.18, "Hirshfeld_spin": 0.51}, {"part": "Cl", "count": 1, "distances_Å": {"Ti–Cl": 2.1}, "Hirshfeld_charge_e": 0.06, "Hirshfeld_spin": 0.01}], "angles_degrees": {"Cl–Ti–Cl": [73, 115], "Cl–Ti–F": [115, 116, 117]}, "zero_point_energy_eV": 0.179, "harmonic_wavenumbers_cm⁻¹": "89 113 114 163 201 327 436 584 862", "atoms_Å": "Ti 0.000 0.000 0.000; F 1.320 -0.601 -0.885; Cl 0.382 1.829 1.234; Cl -0.132 -0.615 2.149; Cl -1.826 -0.007 -1.036"}}, {"species": "TiFCl3⁻", "spin": "doublet", "⟨S²⟩_in_ωB97M-V": 0.75, "starts_relaxed": {"by the learned potential": 22, "by DFT": 9}, "in_ωB97X-D3(BJ)": {"parts": [{"part": "Ti", "count": 1, "Hirshfeld_charge_e": 0.32, "Hirshfeld_spin": 0.89}, {"part": "F", "count": 1, "distances_Å": {"Ti–F": 1.805}, "Hirshfeld_charge_e": -0.3, "Hirshfeld_spin": 0.01}, {"part": "Cl", "count": 3, "distances_Å": {"Ti–Cl": 2.302}, "Hirshfeld_charge_e": -0.34, "Hirshfeld_spin": 0.03}], "angles_degrees": {"Cl–Ti–Cl": [107, 108, 110], "Cl–Ti–F": [104, 111, 117]}, "zero_point_energy_eV": 0.141, "harmonic_wavenumbers_cm⁻¹": "8i 89 100 123 163 342 384 406 661", "atoms_Å": "Ti 0.000 0.000 0.000; F 1.262 -0.964 -0.858; Cl 0.677 2.187 0.236; Cl -0.650 -0.731 2.079; Cl -1.833 -0.103 -1.400"}}], "notes_on_the_results": {"doubts": ["ωB97M-V is 0.54 eV from CCSD(T) for e⁻ + TiFCl3 → TiCl3⁻ + F (and over 0.35 eV for 2 more thresholds), so the main value is unsure.", "CCSD(T) is unsure, since its triples move it by 0.95 eV for e⁻ + TiFCl3 → TiCl3⁻ + F (and over 0.6 eV for the adiabatic electron affinity, the anion's vertical detachment energy and 5 more thresholds)."]}, "run_times": ["ωB97X-D3(BJ) relaxations of a neutral species, with its vibrations, and its single points in four functionals and with spin–orbit coupling, and its ions at that structure, its Hartree–Fock orbitals and its dipole in small fields, in PySCF, 5 runs (1 to 5 atoms): 14 to 705 s each on 4 vCPUs (AMD EPYC, Intel Xeon).", "CCSD(T) in a quadruple-zeta basis, in PySCF, 18 runs (4 to 5 atoms): 82 to 1,554 s each on 16 vCPUs (AMD EPYC, Intel Xeon).", "search over the ions' shapes, conformers and spins, with the learned potential OrbMol-v2, 3 runs (4 to 5 atoms): 18 to 30 s each on 4 vCPUs (AMD EPYC).", "ωB97X-D3(BJ) relaxations of a cation, with its vibrations, and its single points in four functionals and with spin–orbit coupling, in PySCF, 5 runs (1 to 5 atoms): 10 to 814 s each on 4 vCPUs (AMD EPYC, Intel Xeon).", "ωB97X-D3(BJ) relaxations of an anion, with its vibrations, and its single points in four functionals and with spin–orbit coupling, in PySCF, 5 runs (1 to 5 atoms): 13 to 919 s each on 4 vCPUs (AMD EPYC).", "CCSD(T) in a quadruple-zeta basis, in PySCF, 6 runs (1 atoms): 6 to 10 s each on 4 vCPUs (AMD EPYC)."]}